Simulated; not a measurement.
{"formula": "HoVO4", "space_group": "I4_1/amd", "property": "electronic permittivity and Born charges", "method": {"name": "HSE06 perturbation theory, with the ions held, on the structure from r²SCAN", "program": "our DFT code", "known_error": "In our tests of HSE06 on 19 crystals without moments, the electronic permittivity was typically 2% from the measured one, and at worst 35% too low, but no tested crystal had 4f in the core."}, "notes": ["The indices and the reflectance, at normal incidence, hold well below the gap and above the vibrations, and the polarisability is by Clausius and Mossotti's relation. A single permittivity is a mean over directions, and the single index and the reflectance follow from the mean electronic permittivity. The principal indices are listed lowest first, and the birefringence is their spread.", "Tensors have x along a and y in the plane of a and b, and a Born tensor is that of the atom at its site's listed position, with a row for each direction of the field.", "The structure's stability wasn't tested in HSE06.", "The remaining notes are on the crystal's structure and ground state.", "Ho is calculated as trivalent, with its 4f electrons held in the core, so their moment and levels are left out. Its PAW file is pslibrary's, regenerated with an added f projector that was set by agreement with VASP.", "The gap in r²SCAN is usually too narrow, but the 4f levels that are left out, above all Pr's and Tb's, can really lie inside a wide gap, and make the real one narrower still."], "caution": "The crystal's structure or ground state is in some doubt; see the notes after the results.", "values": {"electronic_permittivity": 3.81, "refractive_index": 1.95, "principal_refractive_indices": [1.89, 1.89, 2.068], "birefringence": 0.178, "reflectance_below_the_gap": 0.104, "electronic_polarisability_Å3_per_formula_unit": 9.06, "electronic_permittivity_tensor": [[3.57, 0, 0], [0, 3.57, 0], [0, 0, 4.27]], "born_charges_e": [{"site": "Ho", "mean": 4.37, "tensor": [[4.15, 0, 0], [0, 4.15, 0], [0, 0, 4.82]]}, {"site": "V", "mean": 3.97, "tensor": [[3.52, 0, 0], [0, 3.52, 0], [0, 0, 4.88]]}, {"site": "O", "mean": -2.09, "tensor": [[-0.83, 0, 0], [0, -3.01, -1.2], [0, -1.18, -2.43]]}]}, "structure": {"origin_choice": 2, "cell": {"a": 7.09, "c": 6.25}, "sites": [["Ho", "4a", 0, 0.75, 0.125], ["V", "4b", 0, 0.25, 0.375], ["O", "16h", 0, 0.0653, 0.2001]], "relaxed_in": "r²SCAN", "starting_structure": "a measured one from the Crystallography Open Database"}, "ground_state": {"method": "r²SCAN", "program": "our DFT code", "energy_above_hull_meV_per_atom": 0, "magnetic_order_without_4f_moments": "none"}, "notes_on_the_results": {"notes": ["The remaining notes are on the crystal's structure and ground state.", "Only estimates put some other structures of this formula higher, so one may still be lower. They rest partly on a stored DFT result in our DFT code's r²SCAN+rVV10, shifted by a fit to the scale of our DFT code's r²SCAN, and partly on structures that a learned potential relaxed, and DFT didn't."]}, "run_times": {"this_property": ["Our DFT code, HSE06 single point (12 atoms, 3×3×3 k-mesh): 23 s on 16 vCPUs (AMD EPYC).", "Our DFT code, HSE06 DFPT permittivity and Born charges with their ground state (12 atoms, 3×3×3 k-mesh): 1.8 min on 16 vCPUs (AMD EPYC).", "Together these used 34 vCPU-minutes."]}}